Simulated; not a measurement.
{"formula": "CoNi8Ir2", "space_group": "C2/m", "property": "electric field gradients and quadrupole couplings", "method": {"name": "r²SCAN", "program": "our DFT code", "known_error": "These runs use our DFT code's usual PAW data, as the ground state did."}, "notes": ["The gradients are for atoms at rest. Vzz is the tensor's principal value of largest size. A coupling is the size of eQVzz/h, for the isotope's tabulated quadrupole moment Q (Stone, IAEA, INDC(NDS)-0833, 2021). A site's number counts its element's sites in the structure's order.", "Spin–orbit coupling is left out, which can move the gradients at and beside Ir. In our tests it moved some heavy elements' by next to nothing, and Bi's in Bi₂Se₃ by over half.", "The gradients are those of the magnetic state, whose order, uneven filling of the orbitals or slight distortion can give a site a gradient or an asymmetry that the structure's symmetry forbids. Where it makes a site's atoms differ, the largest is given. An NQR line leaves out the hyperfine field of that order, which would split it.", "The remaining notes are on the crystal's structure and ground state.", "r²SCAN puts the magnetic metals Cr, Fe and Co too low in energy beside many of their compounds, so one that has been made can seem unstable, most of all where that element is among its competing phases.", "r²SCAN can give a metal moments that are too large, or that the real one lacks, and can choose the wrong order."], "caution": "Some of these results are doubtful; see the notes after them.", "values": {"sites": {"Co": {"Vzz_1e21_V_per_m2": -2.72, "asymmetry": 0.76, "isotope": "59Co", "quadrupole_coupling_size_MHz": 27.7, "highest_NQR_line_MHz": 5.56}, "Ni1": {"Vzz_1e21_V_per_m2": -2.75, "asymmetry": 0.15, "isotope": "61Ni", "quadrupole_coupling_size_MHz": 10.8, "highest_NQR_line_MHz": 5.41}, "Ni2": {"Vzz_1e21_V_per_m2": -1.94, "asymmetry": 0.11, "isotope": "61Ni", "quadrupole_coupling_size_MHz": 7.61, "highest_NQR_line_MHz": 3.82}, "Ni3": {"Vzz_1e21_V_per_m2": -1.69, "asymmetry": 0.28, "isotope": "61Ni", "quadrupole_coupling_size_MHz": 6.62, "highest_NQR_line_MHz": 3.35}, "Ni4": {"Vzz_1e21_V_per_m2": 0.45, "asymmetry": 0.39, "isotope": "61Ni", "quadrupole_coupling_size_MHz": 1.77, "highest_NQR_line_MHz": 0.909}, "Ir": {"Vzz_1e21_V_per_m2": -2.6, "asymmetry": 0.92, "Vzz_axis": "at 28° to its shortest bond (to Ni)", "isotope": "191Ir", "quadrupole_coupling_size_MHz": 51.2, "highest_NQR_line_MHz": 29.0}}}, "structure": {"cell": {"a": 12.852, "b": 3.561, "c": 5.675, "beta": 105.82}, "sites": [["Co", "2a", 0, 0, 0], ["Ni", "4i", 0.0864, 0, 0.4469], ["Ni", "4i", 0.1793, 0, 0.915], ["Ni", "4i", 0.3696, 0, 0.8233], ["Ni", "4i", 0.455, 0, 0.2709], ["Ir", "4i", 0.2755, 0, 0.3594]], "relaxed_in": "r²SCAN", "starting_structure": "a calculated one from the Alexandria database"}, "ground_state": {"method": "r²SCAN", "program": "our DFT code", "energy_above_hull_meV_per_atom": 27, "magnetic_order": "ferromagnetic"}, "notes_on_the_results": {"notes": ["By Löwdin's projections in our DFT code, Ir's d orbitals hold 8.05 electrons, and dxy + dx²−y² − (dxz + dyz)/2 − dz² is +0.05, with z along the axis of Vzz. These counts move charge from anions to cations, so they compare only between sites with like neighbours, and to about 0.03 electron. A positive imbalance makes Vzz more positive, but uneven p orbitals, which aren't counted, often outweigh it.", "The gradient at Ir is less sure than the known error says.", "The gradient at Ni1, Ni2, Ni3 and Ni4 is less sure than the known error says. In our repeats of gradients over 0.3 × 10²¹ V/m² that passed our other checks, our DFT code's and VASP's sizes differed by over a quarter at 17 of 48 sites of Ni, against 4% of the sites of most other elements.", "At Co, Ni1, Ni2, Ni3 and Ni4, a coarser mesh of k-points may change the gradient by up to a quarter, or by 0.04 × 10²¹ V/m² where it is small.", "Where the asymmetry is near 1, Vzz's sign and axis say little."]}, "run_times": {"this_property": ["Our DFT code, r²SCAN single point with electric field gradients (11 atoms, 1,617 k-points, spin-polarised): 3.4 min on 16 vCPUs (Intel Xeon).", "Our DFT code, r²SCAN single point with electric field gradients on a coarser k-mesh as a check (11 atoms, 800 k-points, spin-polarised): 2.1 min on 16 vCPUs (Intel Xeon).", "Our DFT code, r²SCAN single point (11 atoms, 800 k-points, spin-polarised): 4.1 min on 16 vCPUs (Intel Xeon).", "Together these used 2.6 vCPU-hours."]}}